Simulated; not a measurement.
{"formula": "NaNpF4", "space_group": "I4_1/amd", "property": "relaxed structure and formation energy", "method": {"name": "r²SCAN+U (U = 1 eV on Np)", "program": "dft", "known_error": "On 18 oxides and halides of Np and Pu in our tests, each left out of the fit of its elements' energies, it missed measured formation enthalpies by 0.04 eV per atom on average, but, partly against estimated enthalpies, it put some halides 0.05 to 0.27 too low."}, "notes": ["A learned potential took the relaxation's first steps, and DFT finished it. No distortion of lower symmetry was looked for, except any that an order of spins or orbitals brings, so the crystal may be unstable against one.", "The values with spin–orbit coupling rest on a further run, with no atom moved and the spins started along c. All the others leave it out.", "The hull is built from a list of measured and predicted phases of these elements, in the same method. Most of those were relaxed by a learned potential and then loosely by DFT, which in a few left the potential's cell as it was.", "The energies of the metals with a U, and of O₂, F₂ and Cl₂, each have a shift that is fitted to measured formation enthalpies.", "In our tests on halides, partly against estimated enthalpies, the method favoured trivalent Np too much, by up to 0.25 eV per atom, which bears on the energy above the hull.", "The formation energy is relative to bcc Na, Np's fitted energy and F₂'s fitted energy.", "The moments on neptunium are the spins alone, without the orbital moment, which opposes the spin and is usually as large or larger. The real moments on neptunium, and their order, may be quite different, or they may vanish.", "Neptunium has no stable isotope, so this crystal is radioactive.", "The formation energy isn't corrected for spin–orbit coupling.", "In our tests on NpO₂ and PuO₂, the gap in r²SCAN+U was 0.9 to 1.4 eV too narrow (against the measured gaps in McCleskey et al., J. Appl. Phys. 113, 013515, 2013).", "With spin–orbit coupling a gap in r²SCAN+U is usually too narrow, so it needn't be nearer the real one than the gap without.", "r²SCAN+U can choose the wrong magnetic order, or give one to a crystal that really has none."], "caution": "Some of these results are doubtful; see the notes after them.", "values": {"formation_energy_eV_per_atom": -3.764, "energy_above_hull_meV_per_atom": 29, "band_gap_eV": 2.68, "gap_is_direct": false, "least_direct_gap_eV": 2.69, "density_g_per_cm3": 6.31, "volume_Å3_per_atom": 14.74, "magnetic_order": "antiferromagnetic", "kind_of_order_is_decided_in_this_method": true, "net_moment_μB_per_formula_unit": 0.0, "band_gap_with_spin_orbit_eV": 2.35, "dimensions_of_bonding": 3, "is_polar": false, "nearest_neighbours_Å": {"Np–F": 2.4, "Na–F": 2.46}, "neighbours": {"Na": "8 F at 2.46 Å [NaF₈ cube]", "Np": "8 F at 2.40 Å [NpF₈ cube]", "F": "2 Np at 2.40 Å and 2 Na at 2.46 Å"}, "shortest_distances_of_other_pairs_Å": {"Na–Np": 3.95, "Na–Na": 3.98, "Np–Np": 3.98}, "lowest_mixture_of_other_formulas": [{"formula": "NpF3", "space_group": "P6_3cm", "share_of_atoms": 0.667, "formation_energy_eV_per_atom": -4.209, "structure_is_by_analogy": true}, {"formula": "NaF", "space_group": "Fm-3m", "share_of_atoms": 0.333, "formation_energy_eV_per_atom": -2.962, "structure_is_from": "the Materials Project"}], "energy_above_that_mixture_meV_per_atom": 29}, "structure": {"origin_choice": 2, "cell": {"a": 5.59, "c": 11.322}, "sites": [["Na", "4a", 0, 0.75, 0.125], ["Np", "4b", 0, 0.25, 0.375], ["F", "16f", 0.2585, 0, 0]], "relaxed_in": "r²SCAN+U (U = 1 eV on Np)", "before_relaxation": {"source": "a calculated one from the Alexandria database", "space_group": "I4_1/amd", "origin_choice": 2, "cell": {"a": 5.638, "c": 11.361}, "sites": [["Na", "4a", 0, 0.75, 0.125], ["Np", "4b", 0, 0.25, 0.375], ["F", "16f", 0.2623, 0, 0]]}}, "notes_on_the_results": {"notes": ["Through its 8 F, Na shares edges with 4 Na and 8 Np. Through its 8 F, Np shares edges with 8 Na and 4 Np.", "Another structure of this formula, one built by analogy with a form of NaPuF₄, in space group P1, lies 23 meV per atom below the crystal. That structure has a formation energy of −3.787 eV per atom and 13.6 Å³ per atom, and is listed with 18 atoms in its primitive cell. On its own mesh of k-points, that structure's gap is 2.8 eV in r²SCAN+U (a full calculation may find another magnetic order, and a gap that differs by about 1 eV).", "An order of the f orbitals shifts atoms by up to 0.04 Å, which is averaged out in the structure that is given.", "Occupations of the f shells' natural orbitals, out of 1 for each spin, with U = 1 eV on Np: Np, majority 1.00 × 4, 0.05, 0.02 × 2 and minority 0.05, 0.02 × 3, 0.01 × 3. These 5f orbitals are found without spin–orbit coupling, which would mix them, so the real states are combinations of them.", "The electrons with a U may settle in several states, and this is the lowest that a search found in this cell. The orbitals with a U have less symmetry than the starting structure, and the atoms were free to follow.", "The band gap is indirect, from the zone-boundary point k = (0.5, 0.5, 0) to Γ. The least direct gap lies at Γ. Here k is in the reciprocal axes of the conventional cell."]}, "run_times": {"relaxation_and_ground_state": ["The learned potential PET-OMat, first guess at the structure, which DFT may not use (12 atoms): 9 s on 4 vCPUs (Intel Xeon).", "r²SCAN+U single point, 8 runs (12 atoms, spin-polarised): from 15 s (75 k-points) to 34 s (4×4×4 k-mesh, light settings) on 4 vCPUs (Intel Xeon), summing to 2.9 min.", "r²SCAN+U single point, 5 runs (24 atoms, 32 k-points, spin-polarised, light settings): 12 to 23 s each on 16 vCPUs, summing to 75 s.", "r²SCAN+U search for the lowest filling of the orbitals, 3 runs (12 atoms, 16 k-points, spin-polarised, light settings): 13 s to 1.9 min each on 4 vCPUs (Intel Xeon), summing to 2.8 min.", "r²SCAN+U relaxation (12 atoms, 75 k-points, spin-polarised, 9 steps): 2.9 min on 4 vCPUs (Intel Xeon).", "r²SCAN+U relaxation, 4 runs (12 atoms, spin-polarised): from 24 s (4×4×4 k-mesh, 4 steps) to 89 s (245 k-points, 3 steps) on 16 vCPUs (Intel Xeon), summing to 2.8 min.", "r²SCAN+U single point with band energies, 2 runs (12 atoms, 245 k-points, spin-polarised): 21 s (bands at 8 k-points) and 39 s (bands at 63 k-points) on 16 vCPUs (Intel Xeon).", "r²SCAN+U single point with band energies (12 atoms, 32 k-points, bands at 9 k-points, spin-polarised): 28 s on 4 vCPUs (Intel Xeon).", "r²SCAN+U+SOC single point with band energies (12 atoms, 32 k-points, bands at 9 k-points): 2.3 min on 4 vCPUs (Intel Xeon).", "r²SCAN+U+SOC single point with band energies (12 atoms, 32 k-points, with a search for the band edges over many further k-points): 2.2 min on 16 vCPUs (Intel Xeon).", "Together these used 2.7 vCPU-hours."]}}